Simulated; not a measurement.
{"formula": "C24H10Cr2F4O10P2", "space_group": "P-1", "property": "Bader charges", "method": {"name": "r²SCAN+rVV10, with Bader's analysis of the density", "program": "our DFT code", "known_error": "In our tests on over 100 crystals, our DFT code's and VASP's mean charges of an element differed by 0.01 e in the median, and by about 0.3 e at most, in perchlorates, where our DFT code's match a calculation with all the electrons."}, "notes": ["Sites are numbered by element in the order of the structure's list, and are given only where an element's atoms differ by 0.05 e or more.", "A Bader charge is not an oxidation state: in a salt it's usually smaller, and in an alloy it also counts how the atoms share the space.", "Our own script averages the atoms' charges, and gives any maximum of the density on a bond between two like atoms of a non-metal or metalloid to those atoms.", "The remaining notes are on the crystal's structure and ground state.", "In a crystal of molecules, the gap in r²SCAN+rVV10 was typically 35 to 45% narrower than by G₀W₀ in our tests."], "structure": {"cell": {"a": 8.149, "b": 8.887, "c": 10.06, "alpha": 114.55, "beta": 102.04, "gamma": 90.62}, "sites": [["Cr", "2i", 0.1914, 0.1841, 0.3571], ["H", "2i", 0.1321, 0.3885, 0.0819], ["H", "2i", 0.1994, 0.6453, 0.315], ["H", "2i", 0.2225, 0.3714, 0.8571], ["H", "2i", 0.3833, 0.6167, 0.8676], ["H", "2i", 0.4488, 0.8756, 0.0974], ["C", "2i", 0.0355, 0.0126, 0.1999], ["C", "2i", 0.0551, 0.3405, 0.3312], ["C", "2i", 0.0728, 0.1782, 0.4962], ["C", "2i", 0.2032, 0.4947, 0.0863], ["C", "2i", 0.241, 0.6403, 0.2185], ["C", "2i", 0.2533, 0.4855, 0.9598], ["C", "2i", 0.3176, 0.1882, 0.2203], ["C", "2i", 0.3294, 0.7791, 0.2239], ["C", "2i", 0.3406, 0.3598, 0.517], ["C", "2i", 0.3424, 0.6231, 0.9651], ["C", "2i", 0.3799, 0.7698, 0.0959], ["C", "2i", 0.4022, 0.9558, 0.564], ["P", "2i", 0.3586, 0.9822, 0.3807], ["O", "2i", -0.0018, 0.1796, 0.5816], ["O", "2i", 0.0312, 0.5619, 0.6803], ["O", "2i", 0.061, 0.09, 0.8955], ["O", "2i", 0.3959, 0.1861, 0.1375], ["O", "2i", 0.4248, 0.4712, 0.6149], ["F", "2i", 0.3178, 0.0593, 0.6621], ["F", "2i", 0.363, 0.8013, 0.5515]], "relaxed_in": "r²SCAN+rVV10", "starting_structure": "a measured one from the Crystallography Open Database"}, "values": {"mean_charges_e": {"Cr": 1.19, "H": 0.07, "C": 0.36, "P": 1.45, "O": -1.2, "F": -0.67}, "charges_of_unlike_sites_e": {"C1": 0.95, "C2": 0.93, "C3": 0.95, "C4": -0.01, "C5": -0.01, "C6": -0.02, "C7": 0.94, "C8": -0.7, "C9": 0.94, "C10": -0.01, "C11": -0.03, "C12": 0.42}, "mean_basin_volumes_Å3": {"Cr": 8.2, "H": 6.3, "C": 10.7, "P": 11.9, "O": 19.2, "F": 14.6}}, "ground_state": {"method": "r²SCAN+rVV10", "program": "our DFT code", "energy_above_hull_meV_per_atom": 521, "magnetic_order": "none"}, "notes_on_the_results": {"notes": ["The basins leave out 5% of the cell, where the density is under 0.001 electrons per bohr³.", "The remaining notes are on the crystal's structure and ground state.", "Its volume ends 5% smaller than in the measured structure from which it began. The calculation leaves out thermal and zero-point expansion."]}, "run_times": {"this_property": ["Our DFT code, r²SCAN+rVV10 single point with Bader charges (52 atoms, 80 k-points): 1.7 min on 16 vCPUs (Intel Xeon)."]}}